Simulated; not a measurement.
{"formula": "Ca6Ni5O15", "space_group": "P2_1", "property": "refractive index and optical absorption", "method": {"name": "r²SCAN+U by independent particles, moved to HSE06's gap, without excitons, local fields, phonons or spin–orbit coupling", "program": "dft", "known_error": "We have no test on magnets, and in our tests on 54 other crystals with direct gaps over 1.2 eV, it missed the refractive index measured below the gap by 3% on average."}, "notes": ["The onsets share the error of HSE06's gap. In our tests on 44 magnetic insulators of 3d metals, HSE06 missed the measured gap, mostly an edge of absorption, by 0.7 eV on average, and was usually too wide.", "Coordinates of k are in the reciprocal axes of the conventional cell.", "The remaining notes are on the crystal's structure and ground state.", "In our tests on oxides, the gap in r²SCAN with a U missed measured ones by 0.5 eV on average, and was about as often too wide as too narrow.", "r²SCAN+U can choose the wrong magnetic order, or give one to a crystal that really has none.", "With a U, an order of the d orbitals can distort a crystal far more than it really does."], "caution": "Some of these results are doubtful; see the notes after them.", "values": {"refractive_index_at_long_wavelengths": 2.32, "electronic_permittivity": 5.39, "refractive_index_at_589_nm": 2.51, "refractive_index_at_589_nm_by_polarisation": {"along b": 2.4, "at 43° from a": 2.41, "at 38° from c": 2.69}, "birefringence_at_long_wavelengths": 0.235, "birefringence_at_589_nm": 0.288, "abbe_number": null, "onset_of_direct_absorption_at_1_per_μm_eV": 2.53, "onset_above_band_gap_eV": 0.05, "onset_of_direct_absorption_at_10_per_μm_eV": 3.18, "direct_absorption_at_589_nm_per_μm": 0, "efficiency_of_an_ideal_solar_cell_0.5_μm_thick_by_direct_absorption_percent": 9.5}, "structure": {"cell": {"a": 6.655, "b": 9.138, "c": 9.783, "beta": 95.17}, "sites": [["Ca", "2a", 0.001, 0, 0.2449], ["Ca", "2a", 0.1857, 0.3003, 0.099], ["Ca", "2a", 0.1928, 0.8047, 0.5918], ["Ca", "2a", 0.3554, 0.969, 0.9243], ["Ca", "2a", 0.3571, 0.475, 0.4283], ["Ca", "2a", 0.4953, 0.3386, 0.7556], ["Ni", "2a", 0.0004, 0.6485, 0.2513], ["Ni", "2a", 0.1976, 0.6427, 0.0511], ["Ni", "2a", 0.2028, 0.1513, 0.5512], ["Ni", "2a", 0.3989, 0.1534, 0.3499], ["Ni", "2a", 0.4034, 0.6446, 0.8533], ["O", "2a", 0.0738, 0.6216, 0.4395], ["O", "2a", 0.0766, 0.1215, 0.9356], ["O", "2a", 0.1517, 0.249, 0.3805], ["O", "2a", 0.1531, 0.7393, 0.8777], ["O", "2a", 0.1581, 0.2952, 0.679], ["O", "2a", 0.1644, 0.7903, 0.18], ["O", "2a", 0.2101, 0.5282, 0.2076], ["O", "2a", 0.2167, 0.0318, 0.7055], ["O", "2a", 0.2606, 0.4771, 0.9466], ["O", "2a", 0.2785, 0.9949, 0.4393], ["O", "2a", 0.3405, 0.0615, 0.1566], ["O", "2a", 0.3402, 0.5704, 0.6726], ["O", "2a", 0.4676, 0.7027, 0.0377], ["O", "2a", 0.473, 0.2139, 0.55], ["O", "2a", 0.4928, 0.3166, 0.2603]], "relaxed_in": "r²SCAN+U (U = 2.4 eV on Ni)", "starting_structure": "a guess, made by putting other elements into another crystal's structure, and relaxing or resizing it with learned potentials"}, "ground_state": {"method": "r²SCAN+U", "program": "dft", "energy_above_hull_meV_per_atom": 30, "magnetic_order": "antiferromagnetic", "kind_of_order_is_decided_in_this_method": false}, "notes_on_the_results": {"notes": ["Every transition is moved up by 1.40 eV, which makes the least direct gap 2.52 eV, as in HSE06. The band gap in HSE06 is 2.48 eV, and without phonons nothing is absorbed between the two.", "The transition across r²SCAN+U's least direct gap, at the zone-boundary point k = (0, 0.5, 0.5), is forbidden or nearly so: its Kane energy 2|p|²/m is under 0.01 eV. The first transition at that point whose mean Kane energy is 1 eV or more lies 1.43 eV higher.", "The polarisations' onsets lie close together: their spread, from where one reaches 1 per μm to where all do, is 0.05 eV.", "Up to 10 eV, the mean ε₂, smoothed, has peaks of 10 at 4.0 eV and 5.2 at 5.6 eV.", "The mean index rises by 0.2297 from 656 to 486 nm, for an Abbe number of 6.6, which doesn't count, since the crystal absorbs at or near those wavelengths.", "Sunlight (AM1.5G) offers 6.5 mA/cm² above the band gap of 2.48 eV, of which a film 500 nm thick on a mirror, with no reflection at its front, absorbs 4.8. With only the radiative loss of a perfect absorber with that gap, a film's efficiency would be 9.5%. That is as uncertain as the absorption near the edge.", "The shift exceeds the gap that it corrects, so the strength of the absorption near the edge is uncertain. Where that absorption is strong, the index is uncertain too, even at long wavelengths. In a magnet one shift for all transitions is crude, and those within an ion's own shell, which colour many such crystals, are missing.", "The remaining notes are on the crystal's structure and ground state.", "The crystal's relaxation began in space group R32 with 26 atoms in the primitive cell, and didn't keep that symmetry.", "Against the structure on which the magnetic orders were first compared, the lowest one's relaxation shifts atoms by up to 0.12 Å."]}, "run_times": {"this_property": ["HSE06 single point with band energies (52 atoms, 16 k-points, bands at 4 k-points, spin-polarised): 2.7 min on 32 vCPUs (AMD EPYC).", "r²SCAN+U single point with independent-particle optics, 2 runs (52 atoms, 60 k-points, spin-polarised): 12 min (1 k-point for the optics, 174 empty bands) and 2.7 h (246 empty bands) on 16 vCPUs (AMD EPYC).", "Together these used 47 vCPU-hours."]}}